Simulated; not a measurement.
{"formula": "AuSn2", "space_group": "I4/mcm", "property": "Mössbauer parameters", "of": {"nucleus": "119Sn"}, "method": {"name": "r²SCAN", "program": "dft", "known_error": "In our tests its isomer shifts missed 27 measured ones by 0.12 mm/s on average, and its splittings were typically a quarter off, and too large for tin(II)."}, "notes": ["The parameters are for atoms at rest. Velocities are for the γ ray of 23.87 keV. The splitting has the sign of eQVzz, for the excited level's tabulated quadrupole moment Q of −132 mb (Stone, IAEA, INDC(NDS)-0833, 2021).", "The isomer shift is against CaSnO₃ or SnO₂, from the density at the nucleus by a straight line that is fitted to the measured shifts of 27 sites. How well it ranks similar crystals hasn't been tested.", "Spin–orbit coupling is left out, which can move the gradients at and beside Au and Sn. In our tests it moved some heavy elements' by next to nothing, and Bi's in Bi₂Se₃ by over half.", "Where the asymmetry is near 1, the signs and Vzz's axis say little.", "The remaining notes are on the crystal's structure and ground state.", "r²SCAN puts grey tin, the reference for Sn, about 0.1 eV per atom too far below white tin, the metal (against the real difference in Mehl et al., arXiv:2010.07168). So a metal's formation energy can be about 0.1 eV too high for each Sn atom, as our fit to measured intermetallics also finds, with a wide scatter. That changes its energy above the hull only where elemental Sn is a competing phase."], "structure": {"cell": {"a": 6.607, "c": 6.584}, "sites": [["Au", "4a", 0, 0, 0.25], ["Sn", "8h", 0.1634, 0.6634, 0]], "relaxed_in": "r²SCAN", "starting_structure": "a guess, made by putting other elements into another crystal's structure, and relaxing or resizing it with learned potentials"}, "values": {"sites": {"Sn": {"isomer_shift_mm_per_s": 2.78, "quadrupole_splitting_mm_per_s": -0.61, "Vzz_1e21_V_per_m2": 6.39, "asymmetry": 0.96, "Vzz_axis": "along c"}}}, "ground_state": {"method": "r²SCAN", "program": "dft", "energy_above_hull_meV_per_atom": 139, "magnetic_order": "none"}, "notes_on_the_results": {"notes": ["By Löwdin's projections, Sn's valence shell holds 1.72 s and 2.44 p electrons, of which the p orbital along the axis of Vzz holds 0.78 electrons, and the two across it 0.83 each on average. These counts move charge from anions to cations, so they compare only between sites with like neighbours, and to about 0.03 electron. In our tests an imbalance of under 0.2 electron followed the gradient poorly. In a few test crystals an s electron was worth about +3.6 mm/s of shift, and a p electron −0.4.", "The remaining notes are on the crystal's structure and ground state.", "Another structure of this formula, a measured one (COD 7209398) in space group Pbca, lies 131 meV per atom below the crystal."]}, "run_times": {"this_property": ["r²SCAN single point with electric field gradients (6 atoms, 14×14×14 k-mesh): 17 s on 16 vCPUs (Intel Xeon).", "r²SCAN single point with electric field gradients (6 atoms, 11×11×11 k-mesh): 13 s on 4 vCPUs (Intel Xeon).", "r²SCAN single point (6 atoms, 9×9×9 k-mesh): 16 s on 4 vCPUs (Intel Xeon).", "Together these used 6.5 vCPU-minutes."]}}